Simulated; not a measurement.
{"formula": "V4Ru3Ir", "space_group": "Pmmm", "property": "Bader charges", "method": {"name": "r²SCAN, with Bader's analysis of the density", "program": "our DFT code", "known_error": "In our tests on over 100 crystals, our DFT code's and VASP's mean charges of an element differed by 0.01 e in the median, and by about 0.3 e at most, in perchlorates, where our DFT code's match a calculation with all the electrons."}, "notes": ["Sites are numbered by element in the order of the structure's list, and are given only where an element's atoms differ by 0.05 e or more.", "A Bader charge is not an oxidation state: in a salt it's usually smaller, and in an alloy it also counts how the atoms share the space.", "Our own script averages the atoms' charges, and gives any maximum of the density on a bond between two like atoms of a non-metal or metalloid to those atoms.", "Electrons between the atoms, as in an electride, count as an atom's unless the density has a maximum there.", "The values leave out spin–orbit coupling.", "The remaining notes are on the crystal's structure and ground state.", "r²SCAN can give a metal moments that are too large, or that the real one lacks, and can choose the wrong order."], "structure": {"cell": {"a": 3.033, "b": 4.241, "c": 8.465}, "sites": [["V", "1a", 0, 0, 0], ["V", "1c", 0, 0, 0.5], ["V", "2r", 0, 0.5, 0.2461], ["Ru", "1f", 0.5, 0.5, 0], ["Ru", "2s", 0.5, 0, 0.251], ["Ir", "1h", 0.5, 0.5, 0.5]], "relaxed_in": "r²SCAN", "starting_structure": "a calculated one from the Alexandria database"}, "values": {"mean_charges_e": {"V": 1.16, "Ru": -1.05, "Ir": -1.48}, "charges_of_unlike_sites_e": {"V1": 1.11, "V2": 1.2, "V3": 1.16, "Ru1": -1.13, "Ru2": -1.01}, "mean_basin_volumes_Å3": {"V": 9.2, "Ru": 17.5, "Ir": 19.5}}, "ground_state": {"method": "r²SCAN", "program": "our DFT code", "energy_above_hull_meV_per_atom": 76, "magnetic_order": "ferromagnetic"}, "run_times": {"this_property": ["Our DFT code, r²SCAN single point with Bader charges (8 atoms, 800 k-points, spin-polarised): 40 s on 16 vCPUs (Intel Xeon)."]}}